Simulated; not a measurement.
{"formula": "SrNb2O6", "space_group": "P2_1/c", "property": "electric field gradients and quadrupole couplings", "method": {"name": "r²SCAN", "program": "dft", "known_error": "In our tests on 74 crystals, 83 quadrupole couplings of various elements lay typically 10% from the measured ones, and within 25% four times in five, though small ones can be far off."}, "notes": ["The gradients are for atoms at rest. Vzz is the tensor's principal value of largest size. A coupling is the size of eQVzz/h, for the isotope's tabulated quadrupole moment Q (Stone, IAEA, INDC(NDS)-0833, 2021). A site's number counts its element's sites in the structure's order.", "The remaining notes are on the crystal's structure and ground state.", "In a wide-gap oxide of Ti, V, Nb, Ta, Mo or W, the gap in r²SCAN is typically 0 to 15% below the measured edge of absorption, by our tests."], "caution": "Some of these results are doubtful; see the notes after them.", "values": {"sites": {"Sr": {"Vzz_1e21_V_per_m2": 6.79, "asymmetry": 0.14, "isotope": "87Sr", "quadrupole_coupling_size_MHz": 50.0, "highest_NQR_line_MHz": 8.33}, "Nb1": {"Vzz_1e21_V_per_m2": 3.53, "asymmetry": 0.58, "Vzz_axis": "at 80° to its shortest bond (to O)", "isotope": "93Nb", "quadrupole_coupling_size_MHz": 27.3, "highest_NQR_line_MHz": 4.43}, "Nb2": {"Vzz_1e21_V_per_m2": 3.4, "asymmetry": 0.72, "Vzz_axis": "at 75° to its shortest bond (to O)", "isotope": "93Nb", "quadrupole_coupling_size_MHz": 26.3, "highest_NQR_line_MHz": 4.2}, "O1": {"Vzz_1e21_V_per_m2": -1.4, "asymmetry": 0.74, "isotope": "17O", "quadrupole_coupling_size_MHz": 0.864, "highest_NQR_line_MHz": 0.239}, "O2": {"Vzz_1e21_V_per_m2": -2.36, "asymmetry": 0.77, "isotope": "17O", "quadrupole_coupling_size_MHz": 1.46, "highest_NQR_line_MHz": 0.401}, "O3": {"Vzz_1e21_V_per_m2": 1.93, "asymmetry": 0.36, "isotope": "17O", "quadrupole_coupling_size_MHz": 1.19, "highest_NQR_line_MHz": 0.349}, "O4": {"Vzz_1e21_V_per_m2": -1.46, "asymmetry": 0.48, "isotope": "17O", "quadrupole_coupling_size_MHz": 0.905, "highest_NQR_line_MHz": 0.261}, "O5": {"Vzz_1e21_V_per_m2": -1.89, "asymmetry": 0.86, "isotope": "17O", "quadrupole_coupling_size_MHz": 1.17, "highest_NQR_line_MHz": 0.316}, "O6": {"Vzz_1e21_V_per_m2": -1.5, "asymmetry": 0.53, "isotope": "17O", "quadrupole_coupling_size_MHz": 0.931, "highest_NQR_line_MHz": 0.266}}}, "structure": {"cell": {"a": 7.717, "b": 5.601, "c": 11.046, "beta": 90.32}, "sites": [["Sr", "4e", 0.2499, 0.0352, 0.0391], ["Nb", "4e", 0.0122, 0.5258, 0.144], ["Nb", "4e", 0.4764, 0.0336, 0.3573], ["O", "4e", 0.0336, 0.7187, 0.9743], ["O", "4e", 0.0483, 0.6373, 0.712], ["O", "4e", 0.2486, 0.1408, 0.3711], ["O", "4e", 0.2508, 0.0328, 0.6462], ["O", "4e", 0.4491, 0.6421, 0.7129], ["O", "4e", 0.4668, 0.7195, 0.9743]], "relaxed_in": "r²SCAN", "starting_structure": "a measured one from the Crystallography Open Database"}, "ground_state": {"method": "r²SCAN", "program": "dft", "energy_above_hull_meV_per_atom": 0, "magnetic_order": "none"}, "notes_on_the_results": {"notes": ["By Löwdin's projections, Nb1's d orbitals hold 3.03 electrons, and dxy + dx²−y² − (dxz + dyz)/2 − dz² is +0.03, with z along the axis of Vzz; Nb2's d orbitals hold 3.02 electrons, and dxy + dx²−y² − (dxz + dyz)/2 − dz² is +0.04, with z along the axis of Vzz. These counts move charge from anions to cations, so they compare only between sites with like neighbours, and to about 0.03 electron. A positive imbalance makes Vzz more positive, but uneven p orbitals, which aren't counted, often outweigh it.", "Where the asymmetry is near 1, Vzz's sign and axis say little."]}, "run_times": {"this_property": ["r²SCAN single point with electric field gradients (36 atoms, 90 k-points): 31 s on 16 vCPUs (Intel Xeon).", "r²SCAN single point (36 atoms, 90 k-points): 41 s on 16 vCPUs (Intel Xeon).", "Together these used 19 vCPU-minutes."]}}